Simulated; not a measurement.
{"material": "amorphous SiO₂/largely crystalline HfO₂ with an oxide layer of 75% Th and 25% Al", "family": "dipole layers between amorphous silica and largely crystalline hafnia", "design": {"dopant": "Th", "codopant": "Al", "share": 25}, "added_cations_1e14_per_cm2": {"Al": 1.81, "Th": 5.44}, "method": "Learned potentials made this structure. NEP89 quenched the two films, and PET-MAD relaxed them, and then, with every mass set to 25 u, melted the middle of the stack at 5000 K, held it at 3200 K for 4.5 ps, cooled it to 1400 K in 9 ps and then to 100 K, and relaxed it. r²SCAN at 500 eV (PAW, Γ point, dipole correction) then relaxed it for up to 12 steps, towards 0.12 eV/Å. Atoms tagged 0 stayed where the potentials put them, and those tagged 2 moved as one body. The undoped stacks' and crystalline oxides' values were calculated beforehand in the DFT code, with the same PAW files. A threshold shift is the vacuum step of a blank, which is the same stack with a layer of HfO₂, less this stack's.", "check_against_measurements": "This method missed its check: for six elements, differences between mean shifts were 0.32 V off, where 0.25 was allowed and predicting no change gives 0.44. That supports a large change's direction, and not its size. The other quantities are unchecked. Measured with Al alone, in other stacks: +40 mV for each 10¹⁴/cm² (Suarez-Segovia et al., IEEE Electron Device Letters), and +0.12 V for 0.56 nm of its oxide (Zheng et al., IEEE Transactions on Electron Devices, 2022). No measured shift was compared for Th.", "limits": "There is no silicon channel, gate metal or fixed charge, and the layer was put at the interface by hand. The potentials have no explicit long-range electrostatics. PET-MAD's energies favour large dipoles more than r²SCAN's do, so it probably exaggerates differences between layers. The slab's free faces can set its gap. The melt's height is fixed by an assumed volume for each oxide, which the added thickness mostly repeats.", "note": "This is one small glass. Its step scatters from glass to glass by 0.6 to 1.2 V, depending on the layer, so only the mean of many is a prediction. A state's shares are as the DFT code divides it among the atoms, and another division would give other shares.", "zero_of_the_shifts": "The blank only adds HfO₂ to HfO₂, which should shift nothing, yet its vacuum step lies 0.26 ± 0.05 V from that of the stack with no layer, for an unknown cause. So the zero of these shifts is unsure by about that much, and those from the blank were mostly more negative than the measured ones. This layer's mean shift is negative from the blank and positive from the stack with no layer, so the calculation doesn't show which way it moves a threshold.", "threshold_shift_of_all_cells_V": {"mean": -0.252, "standard_error": 0.064, "cells": 127, "mean_from_the_stack_with_no_layer": 0.019}, "r2SCAN": {"vacuum_step_hafnia_less_silica_eV": -0.835, "slab_gap_eV": 3.746, "highest_filled_state_shares": {"O": 0.95, "Si": 0.0, "Hf": 0.05, "Th": 0.0, "Al": 0.0}, "lowest_empty_state_shares": {"O": 0.32, "Si": 0.01, "Hf": 0.03, "Th": 0.64, "Al": 0.0}, "threshold_shift_V": -1.164, "largest_force_left_eV_per_angstrom": 0.114, "dopants": {"Al": {"effective_coordination_number": 3.9, "oxygen_bond_angstrom": 1.763, "share_of_its_oxygens_on_Si": 0.29, "share_of_its_oxygens_on_Hf": 0.43}, "Th": {"effective_coordination_number": 5.52, "oxygen_bond_angstrom": 2.346, "share_of_its_oxygens_on_Si": 0.15, "share_of_its_oxygens_on_Hf": 0.74}}, "Si_O_Si_bridges": 45, "oxygens_on_one_Si": 6, "O_O_bonds": 0}, "HSE06_on_that_structure": {"vacuum_step_hafnia_less_silica_eV": -0.907, "slab_gap_eV": 4.907}, "structure_from_the_learned_potentials": {"cell_angstrom": [10.5, 10.5, 29.0], "elements": "O O O O Si O O Si O O O Si O O Si O O Si O O O O O O O O O O Si O Si O Si O O Si O Si O O O O Si O Si O O Si O O Si Si Si O O Si O O O O O Si Si O Si Si O Si Si Si O O O O O O O O O O O Hf Hf O Hf Hf O O O O O O O O O O O O O Hf O Hf O Hf O O O Hf O O O O Hf O O O O O Hf O Hf O Hf Hf Hf Hf Hf Hf Hf Hf O O O Hf Hf O O Hf O O O Hf O Hf O Th Al O O O O O Th O O O O Th O O Th O O Th Al O Th", "tags": "10111101010011110011001101001001100010001001010101010111000000010100100111211111222121211122212122222212121112221111221211211111212212222222111211111111111111111111111", "positions_angstrom": [[1.567, 2.038, 9.575], [8.316, 8.392, 5.234], [4.378, 4.971, 15.803], [2.403, 0.674, 11.587], [2.871, 1.85, 10.552], [8.376, 3.829, 12.722], [6.318, 6.711, 5.056], [3.714, 4.736, 10.927], [1.421, 1.264, 5.31], [8.237, 9.842, 12.232], [6.534, 1.057, 5.734], [5.37, 5.598, 5.747], [4.697, 9.441, 10.096], [4.153, 5.003, 9.387], [9.463, 8.898, 12.725], [0.35, 3.472, 11.987], [9.181, 1.003, 5.376], [1.27, 0.757, 8.606], [9.136, 7.46, 11.966], [6.736, 0.522, 10.131], [0.269, 9.429, 5.51], [5.67, 9.144, 5.542], [9.61, 8.349, 14.262], [3.476, 7.426, 9.036], [2.613, 5.385, 7.35], [7.026, 6.458, 10.933], [7.86, 4.992, 7.912], [8.038, 2.604, 7.092], [5.811, 6.329, 12.017], [3.978, 0.631, 5.51], [2.709, 4.539, 5.966], [9.32, 6.346, 9.627], [3.824, 8.153, 10.455], [3.137, 3.019, 6.264], [5.168, 0.045, 7.808], [8.206, 8.943, 8.134], [1.046, 10.015, 9.62], [0.126, 0.5, 5.893], [1.202, 4.577, 5.374], [2.591, 0.856, 7.68], [3.229, 3.226, 11.248], [9.595, 8.329, 7.556], [6.825, 8.054, 5.817], [4.712, 7.402, 11.566], [2.78, 1.459, 6.179], [4.252, 1.464, 9.799], [8.992, 4.563, 5.572], [8.371, 7.246, 10.525], [10.44, 6.802, 5.582], [6.792, 1.403, 12.64], [10.389, 5.257, 6.055], [1.537, 9.852, 11.183], [3.793, 6.082, 8.191], [0.338, 9.586, 12.225], [9.218, 3.841, 9.943], [7.649, 0.7, 11.498], [3.939, 5.173, 5.078], [8.042, 10.459, 7.569], [7.034, 8.044, 7.446], [0.086, 0.824, 7.505], [4.993, 6.322, 7.148], [9.786, 8.22, 5.94], [7.77, 4.099, 6.562], [8.154, 8.66, 9.732], [9.235, 4.966, 8.781], [5.266, 0.269, 9.424], [6.305, 4.276, 5.904], [5.329, 0.082, 6.185], [9.348, 3.231, 11.467], [7.97, 1.132, 6.457], [10.423, 5.112, 7.689], [2.463, 8.549, 11.216], [8.248, 4.01, 15.539], [2.118, 5.284, 18.922], [5.754, 7.134, 23.89], [7.81, 1.044, 15.507], [1.541, 7.164, 20.231], [10.406, 8.19, 17.774], [9.587, 2.155, 17.961], [4.395, 1.462, 18.07], [8.517, 1.883, 22.128], [1.797, 8.88, 23.516], [4.383, 0.131, 22.417], [4.808, 3.625, 20.079], [9.63, 3.633, 22.417], [5.938, 5.457, 19.817], [5.795, 5.378, 21.934], [6.825, 0.055, 19.1], [5.528, 2.932, 14.485], [4.642, 0.103, 20.351], [8.196, 7.129, 23.943], [2.944, 0.131, 23.941], [3.268, 5.381, 22.129], [9.506, 5.448, 18.046], [0.503, 7.133, 23.888], [5.142, 9.85, 16.085], [5.754, 3.63, 23.892], [0.546, 8.879, 21.932], [2.945, 3.63, 23.944], [1.796, 5.38, 23.516], [8.196, 0.13, 23.941], [7.049, 8.88, 23.518], [2.001, 2.509, 19.05], [1.797, 1.879, 23.517], [2.874, 2.656, 15.803], [0.545, 5.381, 21.93], [9.971, 0.064, 20.33], [0.528, 8.903, 19.675], [9.607, 7.232, 20.126], [3.267, 1.882, 22.128], [8.519, 8.88, 22.128], [8.516, 5.382, 22.126], [8.579, 7.318, 17.962], [1.508, 9.508, 15.756], [4.727, 5.759, 18.242], [4.798, 8.558, 18.225], [8.195, 3.632, 23.944], [5.795, 1.873, 21.935], [3.148, 7.136, 19.033], [0.544, 1.872, 21.932], [7.335, 2.5, 14.178], [0.058, 1.866, 15.26], [7.047, 1.879, 23.519], [5.866, 8.941, 19.828], [1.143, 3.496, 15.09], [0.287, 5.535, 19.75], [5.638, 1.726, 19.617], [0.274, 1.838, 19.602], [4.382, 3.632, 22.421], [8.326, 3.613, 17.613], [2.945, 7.13, 23.942], [5.795, 8.879, 21.934], [0.843, 0.219, 18.194], [9.633, 0.132, 22.415], [7.048, 5.381, 23.519], [3.267, 8.881, 22.127], [0.504, 3.633, 23.886], [4.382, 7.133, 22.418], [5.755, 0.132, 23.89], [0.503, 0.131, 23.888], [6.787, 2.254, 17.809], [6.667, 0.255, 16.97], [7.379, 4.376, 19.185], [9.633, 7.132, 22.415], [7.034, 7.278, 19.305], [3.334, 3.767, 17.842], [3.987, 3.641, 14.713], [6.42, 6.481, 13.53], [2.897, 7.476, 17.041], [8.954, 1.656, 11.235], [3.364, 7.266, 14.539], [7.653, 6.697, 16.222], [3.13, 10.166, 17.321], [2.487, 9.113, 19.193], [2.562, 3.981, 13.69], [0.375, 5.413, 13.879], [2.429, 5.605, 11.394], [8.516, 5.925, 14.251], [10.043, 3.673, 20.265], [1.41, 4.924, 16.371], [1.44, 7.22, 15.398], [4.644, 7.152, 20.402], [8.073, 9.315, 17.151], [10.044, 0.045, 16.372], [1.433, 4.73, 12.51], [5.041, 4.909, 11.878], [4.998, 7.065, 15.994]]}, "structure_after_r2SCAN": {"cell_angstrom": [10.5, 10.5, 29.0], "elements": "O O O O Si O O Si O O O Si O O Si O O Si O O O O O O O O O O Si O Si O Si O O Si O Si O O O O Si O Si O O Si O O Si Si Si O O Si O O O O O Si Si O Si Si O Si Si Si O O O O O O O O O O O Hf Hf O Hf Hf O O O O O O O O O O O O O Hf O Hf O Hf O O O Hf O O O O Hf O O O O O Hf O Hf O Hf Hf Hf Hf Hf Hf Hf Hf O O O Hf Hf O O Hf O O O Hf O Hf O Th Al O O O O O Th O O O O Th O O Th O O Th Al O Th", "tags": "10111101010011110011001101001001100010001001010101010111000000010100100111211111222121211122212122222212121112221111221211211111212212222222111211111111111111111111111", "positions_angstrom": [[1.534, 2.05, 9.561], [8.316, 8.392, 5.234], [4.161, 5.305, 15.555], [2.378, 0.688, 11.557], [2.841, 1.885, 10.539], [8.242, 4.017, 12.545], [6.318, 6.711, 5.056], [3.644, 4.761, 10.863], [1.421, 1.264, 5.31], [8.086, 9.988, 12.196], [6.534, 1.057, 5.734], [5.37, 5.598, 5.747], [4.516, 9.538, 10.061], [4.198, 5.007, 9.355], [9.319, 9.062, 12.634], [0.26, 3.624, 11.982], [9.181, 1.003, 5.376], [1.27, 0.757, 8.606], [9.015, 7.594, 11.93], [6.679, 0.552, 10.07], [0.269, 9.429, 5.51], [5.67, 9.144, 5.542], [9.414, 8.6, 14.189], [3.419, 7.451, 8.966], [2.613, 5.385, 7.35], [6.966, 6.454, 10.865], [7.86, 4.992, 7.912], [8.038, 2.604, 7.092], [5.718, 6.391, 11.918], [3.978, 0.631, 5.51], [2.709, 4.539, 5.966], [9.31, 6.332, 9.666], [3.71, 8.202, 10.381], [3.137, 3.019, 6.264], [5.168, 0.045, 7.808], [8.206, 8.943, 8.134], [1.014, 10.018, 9.598], [0.126, 0.5, 5.893], [1.202, 4.577, 5.374], [2.591, 0.856, 7.68], [3.177, 3.263, 11.231], [9.595, 8.329, 7.556], [6.825, 8.054, 5.817], [4.655, 7.462, 11.428], [2.78, 1.459, 6.179], [4.22, 1.548, 9.759], [8.992, 4.563, 5.572], [8.309, 7.252, 10.49], [10.44, 6.802, 5.582], [6.601, 1.603, 12.488], [10.389, 5.257, 6.055], [1.488, 9.885, 11.161], [3.793, 6.082, 8.191], [0.235, 9.672, 12.155], [9.226, 3.804, 9.871], [7.528, 0.847, 11.45], [3.939, 5.173, 5.078], [8.042, 10.459, 7.569], [7.034, 8.044, 7.446], [0.086, 0.824, 7.505], [4.993, 6.322, 7.148], [9.786, 8.22, 5.94], [7.77, 4.099, 6.562], [8.12, 8.672, 9.719], [9.235, 4.966, 8.781], [5.198, 0.319, 9.407], [6.305, 4.276, 5.904], [5.329, 0.082, 6.185], [9.276, 3.323, 11.436], [7.97, 1.132, 6.457], [10.423, 5.112, 7.689], [2.355, 8.541, 11.19], [8.0, 4.338, 15.322], [1.861, 5.808, 18.614], [5.466, 7.694, 23.537], [7.576, 1.388, 15.289], [1.261, 7.719, 19.885], [10.112, 8.717, 17.436], [9.401, 2.686, 17.624], [4.288, 1.953, 17.699], [8.228, 2.442, 21.775], [1.508, 9.439, 23.164], [4.094, 0.691, 22.064], [4.528, 4.165, 19.728], [9.342, 4.193, 22.064], [5.678, 6.005, 19.496], [5.506, 5.937, 21.581], [6.602, 0.58, 18.846], [5.324, 3.204, 14.304], [4.37, 0.66, 20.005], [7.907, 7.689, 23.59], [2.656, 0.69, 23.588], [2.979, 5.941, 21.776], [9.278, 5.982, 17.701], [0.215, 7.692, 23.536], [4.824, 10.447, 15.738], [5.466, 4.19, 23.539], [0.258, 9.439, 21.578], [2.656, 4.19, 23.591], [1.507, 5.94, 23.163], [7.907, 0.69, 23.588], [6.76, 9.439, 23.165], [1.807, 2.912, 18.719], [1.508, 2.438, 23.164], [2.651, 2.941, 15.585], [0.256, 5.941, 21.577], [9.692, 0.609, 19.978], [0.267, 9.455, 19.316], [9.326, 7.783, 19.767], [2.979, 2.442, 21.775], [8.23, 9.44, 21.774], [8.227, 5.941, 21.774], [8.292, 7.84, 17.703], [1.269, 9.93, 15.431], [4.486, 6.291, 17.905], [4.555, 9.131, 17.868], [7.907, 4.192, 23.591], [5.506, 2.432, 21.582], [2.878, 7.685, 18.699], [0.256, 2.431, 21.58], [7.126, 2.805, 13.965], [-0.231, 2.204, 14.892], [6.759, 2.438, 23.166], [5.582, 9.485, 19.495], [0.938, 3.777, 14.823], [0.032, 6.076, 19.407], [5.43, 2.266, 19.322], [0.036, 2.35, 19.258], [4.093, 4.192, 22.068], [8.122, 4.122, 17.399], [2.656, 7.69, 23.589], [5.507, 9.438, 21.581], [0.556, 0.705, 17.842], [9.344, 0.691, 22.062], [6.759, 5.94, 23.166], [2.979, 9.44, 21.774], [0.216, 4.192, 23.533], [4.094, 7.692, 22.065], [5.466, 0.691, 23.537], [0.215, 0.691, 23.536], [6.626, 2.766, 17.579], [6.33, 0.756, 16.725], [7.14, 4.927, 18.94], [9.344, 7.691, 22.062], [6.75, 7.804, 19.03], [3.084, 4.266, 17.575], [3.801, 3.94, 14.515], [6.278, 6.66, 13.414], [2.684, 7.892, 16.701], [8.884, 1.744, 11.253], [3.224, 7.651, 14.227], [7.345, 7.068, 16.006], [2.875, 10.775, 16.935], [2.222, 9.632, 18.794], [2.417, 4.332, 13.496], [0.202, 5.762, 13.597], [2.331, 5.669, 11.12], [8.369, 6.198, 14.161], [9.787, 4.206, 19.892], [1.131, 5.202, 16.108], [1.289, 7.636, 15.075], [4.357, 7.704, 20.059], [7.706, 9.739, 16.89], [9.744, 0.401, 16.064], [1.276, 5.007, 12.32], [4.931, 4.981, 11.86], [4.811, 7.439, 15.735]]}, "run_times": ["melt and quench of 2 cells with the learned potential PET-MAD, 64 runs (167 atoms): 3,600 to 5,682 s each on 4 vCPUs (AMD EPYC).", "r²SCAN relaxation, 127 runs (167 atoms): 162 to 1,112 s each on 16 vCPUs (AMD EPYC, Intel Xeon).", "HSE06 single point, 4 runs (167 atoms): 688 to 862 s each on 16 vCPUs (AMD EPYC, Intel Xeon)."]}